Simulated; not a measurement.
{"formula": "AgMg2InS4", "space_group": "Cm", "property": "dielectric response", "method": {"name": "r²SCAN perturbation theory, at 0 K", "program": "dft", "known_error": "In our tests against measurements, in r²SCAN, electronic permittivities under 5, in transition metals' compounds, were typically 10% off (4 crystals), and static ones under 20 were 4% off (85, mostly measured at room temperature)."}, "notes": ["In our tests on crystals that have gaps under 1.5 eV and no Pb or Bi, the electronic permittivity was up to 40% off.", "The indices and the reflectance, at normal incidence, hold well below the gap and above the vibrations, and the polarisability is by Clausius and Mossotti's relation. A single permittivity is a mean over directions, and the single index and the reflectance follow from the mean electronic permittivity. The principal indices are listed lowest first, and the birefringence is their spread.", "Tensors have x along a and y in the plane of a and b, and a Born tensor is that of the atom at its site's listed position, with a row for each direction of the field. An element's sites are numbered in the structure's order.", "The listed frequencies are harmonic, at Γ and transverse, with each degenerate set given once. Stability away from Γ wasn't calculated.", "The static permittivity is for a cell that keeps its shape, so it leaves out any part from a piezoelectric strain.", "The remaining notes are on the crystal's structure and ground state.", "r²SCAN puts Cu's and Ag's filled d levels too high, so such a compound's gap is typically 0.6 to 1.1 eV too narrow, and can close."], "caution": "Some of these results are doubtful; see the notes after them.", "values": {"static_permittivity": 8.23, "electronic_permittivity": 4.96, "ionic_permittivity": 3.27, "refractive_index": 2.23, "principal_refractive_indices": [2.216, 2.233, 2.235], "birefringence": 0.019, "reflectance_below_the_gap": 0.145, "electronic_polarisability_Å3_per_formula_unit": 25.6, "static_permittivity_tensor": [[8.53, 0, 0.84], [0, 8.18, 0], [0.84, 0, 7.97]], "electronic_permittivity_tensor": [[4.93, 0, -0.04], [0, 4.98, 0], [-0.04, 0, 4.98]], "born_charges_e": [{"site": "Ag", "mean": 0.99, "tensor": [[0.91, 0, -0.02], [0, 1.03, 0], [0.09, 0, 1.03]]}, {"site": "Mg1", "mean": 1.99, "tensor": [[2.32, 0, 0.04], [0, 1.82, 0], [-0.06, 0, 1.81]]}, {"site": "Mg2", "mean": 1.93, "tensor": [[1.84, 0, 0.23], [0, 1.9, 0], [0.28, 0, 2.05]]}, {"site": "In", "mean": 2.81, "tensor": [[2.75, 0, 0.07], [0, 3.06, 0], [-0.02, 0, 2.61]]}, {"site": "S1", "mean": -1.85, "tensor": [[-1.79, 0, 0.01], [0, -1.88, 0], [-0.01, 0, -1.89]]}, {"site": "S2", "mean": -1.9, "tensor": [[-2.28, 0, 0.09], [0, -1.49, 0], [0.23, 0, -1.92]]}, {"site": "S3", "mean": -1.93, "tensor": [[-2.17, 0, -0.21], [0, -1.79, 0], [-0.17, 0, -1.83]]}, {"site": "S4", "mean": -2.04, "tensor": [[-1.59, 0, -0.2], [0, -2.65, 0], [-0.35, 0, -1.87]]}], "infrared_active_frequencies_cm-1": [30, 49, 64, 67, 73, 109, 148, 170, 200, 249, 263, 276, 279, 283, 295, 295, 322, 332, 342, 358, 379], "permittivity_that_each_adds": [0.04, 0.23, 0.12, 0.02, 0.07, 0.01, 0.11, 0.21, 0.28, 0.07, 0.12, 0.33, 0.07, 0.48, 0.13, 0.17, 0.08, 0.13, 0.21, 0.21, 0.17], "other_optical_frequencies_cm-1": [], "highest_polar_longitudinal_frequency_cm-1": 407}, "structure": {"cell": {"a": 14.794, "b": 4.067, "c": 7.064, "beta": 117.36}, "sites": [["Ag", "2a", 0, 0, 0], ["Mg", "2a", 0.2298, 0, 0.5718], ["Mg", "2a", 0.7373, 0, 0.086], ["In", "2a", 0.4774, 0, 0.513], ["S", "2a", 0.1899, 0, 0.1998], ["S", "2a", 0.4143, 0, 0.7735], ["S", "2a", 0.6698, 0, 0.6888], ["S", "2a", 0.9283, 0, 0.2777]], "relaxed_in": "r²SCAN", "starting_structure": "a calculated one, made by putting other elements into a structure from the Materials Project or the Crystallography Open Database and relaxing it with the learned potential PET-OMat"}, "ground_state": {"method": "r²SCAN", "program": "dft", "energy_above_hull_meV_per_atom": 37, "magnetic_order": "none"}, "notes_on_the_results": {"notes": ["The k-mesh may be coarse for the vibrations. It wasn't refined further, since a small error in their forces would change the static permittivity by under 4%.", "The least direct gap is only 1.08 eV in r²SCAN, whose gaps are usually too narrow, so the electronic permittivity and the figures that grow with it may be too large. In our tests r²SCAN's ε∞ was 7% above measurement in GaAs, but 29% in Cu₂O, whose band edge has d states.", "Of the 3.27 that the ions add to the mean permittivity, 0.48 comes from the vibration at 283 cm⁻¹ (kinetic energy 70% S and 25% Mg), 0.33 from that at 276 cm⁻¹ (84% S and 15% In) and 0.28 from that at 200 cm⁻¹ (84% S and 14% Ag). The lowest vibration that adds 0.1 or more is at 49 cm⁻¹ (54% Ag, 22% In and 16% S), and adds 0.23. The polar vibrations' mean frequency, weighted by what each adds and taken over inverse squares, is 131 cm⁻¹. That leaves out those under 49 cm⁻¹, which together add only 0.04.", "The lowest optical vibration's kinetic energy is 58% Ag, 21% S and 13% In, and the highest one's 56% Mg and 44% S."]}, "run_times": {"this_property": ["r²SCAN DFPT Γ-point phonons, permittivity and Born charges with their ground state (8 atoms, 135 k-points, 525-point k-mesh for the density and further k-points of its own for the field's response): 87 s on 16 vCPUs (AMD EPYC)."]}}